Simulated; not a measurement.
{"formula": "V2CrGe", "space_group": "P4_2/mmc", "property": "orbital make-up of the electronic states", "method": {"name": "r²SCAN, with Löwdin's projections of the states", "program": "our DFT code", "known_error": "In our tests on 61 crystals, our DFT code and VASP agreed within 0.05 eV on a centre and 1 point on a share nine times in ten, but another choice of orbitals often changes a share by 10 to 60% of itself, and typically moves a centre by 0.1 eV, or by 0.3 for an early metal's d and 0.7 for a metal's p."}, "notes": ["Our DFT code projects the states on free atoms' orbitals, made orthogonal by Löwdin's method, and our own script averages over energy, so counts and shares are approximate.", "A shell's centre is the mean energy of the middle 80% of its filled states, over all its element's atoms, and its marks are the means around their 10% and 90% points. Its count includes its share of the bonds, so a formally empty shell has one too.", "Energies are from the Fermi level, and states are counted down to −17 eV. A shell may have gaps between its marks, so its centre is a mean and needn't be a level. Weight in a distant band can pull a mark far out, and the centre too.", "Densities of states are of both spins, and are converged to about 5%, except beside narrow peaks and in dips. Those at the Fermi level are averaged over about 0.1 eV, so beside a steep edge they take in its tail.", "The rest of the states lies in shells that aren't named, such as most elements' outer s, or in no orbital, as between the atoms. Most metals' empty p shells aren't projected on, so their neighbours' counts and shares take in part of that weight.", "The remaining notes are on the crystal's structure and ground state.", "r²SCAN puts the magnetic metals Cr, Fe and Co too low in energy beside many of their compounds, so one that has been made can seem unstable, most of all where that element is among its competing phases.", "r²SCAN can give a metal moments that are too large, or that the real one lacks, and can choose the wrong order."], "values": {"filled_shells": {"V 3d": {"electrons_per_atom": 4.0, "centre_eV": -1.65, "lower_mark_eV": -4.0, "upper_mark_eV": -0.3}, "Cr 3d": {"electrons_per_atom": 5.2, "centre_eV": -2.02, "lower_mark_eV": -4.1, "upper_mark_eV": -0.5}, "Ge 4s": {"electrons_per_atom": 1.3, "centre_eV": -9.8, "lower_mark_eV": -10.6, "upper_mark_eV": -6.9}, "Ge 4p": {"electrons_per_atom": 3.2, "centre_eV": -3.82, "lower_mark_eV": -5.5, "upper_mark_eV": -1.5}}, "states_at_the_fermi_level_per_eV_per_atom": 0.53, "mean_states_per_eV_per_atom_in_ranges_from_the_fermi_level": {"−1.5 to 0 eV": 1.04, "−0.3 to 0 eV": 0.98, "0 to 0.3 eV": 0.42, "0 to 1.5 eV": 0.72}, "shares_at_the_fermi_level_percent": {"V 3d": 68, "Cr 3d": 24, "Ge 4p": 3, "the rest": 5}, "states_at_the_fermi_level_per_eV_per_atom_of_its_element": {"V 3d": 0.72, "Cr 3d": 0.5, "Ge 4s": 0.009, "Ge 4p": 0.061}}, "structure": {"cell": {"a": 4.698, "c": 4.699}, "sites": [["V", "4j", 0.247, 0, 0], ["Cr", "2f", 0.5, 0.5, 0.25], ["Ge", "2c", 0, 0.5, 0]], "relaxed_in": "r²SCAN", "starting_structure": "a calculated one from the Open Quantum Materials Database"}, "ground_state": {"method": "r²SCAN", "program": "our DFT code", "energy_above_hull_meV_per_atom": 19, "magnetic_order": "antiferromagnetic"}, "notes_on_the_results": {"notes": ["Within 1.5 eV of the Fermi level the density of states, per eV and atom and averaged over about 0.1 eV, is highest (1.48) at the upper end of that range. Within 1.5 eV of the Fermi level it is lowest (0.41) at +0.15 eV."]}, "run_times": {"this_property": ["Our DFT code, r²SCAN single point with density of states (16 atoms, 288 k-points, 1,400-point k-mesh for the density of states, spin-polarised): 56 s on 16 vCPUs (AMD EPYC)."]}}